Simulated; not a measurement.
{"formula": "PtCuZn6", "space_group": "R-3m", "property": "optical response and colour of a metal", "method": {"name": "r²SCAN", "program": "dft", "known_error": "In our tests on 21 metals, its reflectance near 633 nm missed the measured one by 4 percentage points in the median, but by 19 to 28 in copper, TiN and AuAl₂, and in an earlier test by 38 in VN."}, "notes": ["The spectrum is that of independent particles, without local fields or spin–orbit coupling. The free electrons' damping isn't calculated, but taken as 0.1 eV. The transitions between bands are smeared by 0.1 eV, and their lifetimes, which would smooth peaks and dips, are left out.", "A reflectance is a flat surface's at normal incidence, and the colour is that of its mirror reflection in daylight. They and ε are means over polarisations. The film is free-standing and has that mean ε, and the sunlight is AM1.5G. The sphere is far smaller than the wavelength, and a value for a range is a mean over photon energy. The dip is the lowest clear local minimum from 390 to 750 nm, and its place is only rough.", "The lowest plasmon is taken as the first energy at which ε₁ rises through zero with an ε₂ under 2, or under 5 if that zero is sharp. The strongest peak of energy loss can lie far higher. Over 8 eV ε₁ often grazes zero, so the plasmon can be many eV wide, and another zero could have counted. Its energy hasn't been tested against measurement."], "structure": {"cell": {"a": 4.254, "c": 20.839}, "sites": [["Pt", "3a", 0, 0, 0], ["Cu", "3b", 0, 0, 0.5], ["Zn", "6c", 0, 0, 0.1276], ["Zn", "6c", 0, 0, 0.2508], ["Zn", "6c", 0, 0, 0.3779]], "relaxed_in": "r²SCAN", "starting_structure": "a calculated one from the Alexandria database"}, "values": {"unscreened_plasma_energy_of_free_electrons_eV": 8.46, "least_unscreened_plasma_energy_over_polarisations_eV": 8.12, "polarisation_of_plasmon_and_onset": "none, as they are those of the mean ε", "lowest_plasmon_eV": 13.25, "interband_onset_eV": null, "reflectance_percent": {"450 nm": 59, "550 nm": 65, "633 nm": 63, "650 nm": 63}, "permittivity_at_633_nm": {"ε1": -8.3, "ε2": 19}, "dip_in_reflectance": {"wavelength_nm": 420, "reflectance_percent": 57}, "interband_ε2": {"0.5 eV": 39, "0.75 eV": 29, "1 eV": 12, "1.25 eV": 10, "1.5 eV": 12, "2 eV": 19, "3 eV": 13, "5 eV": 5.6}, "plasmonic_quality_−ε1/ε2_at_633_nm": 0.43, "colour_CIELAB": {"L*": 84, "a*": -3, "b*": 4, "C*": 5}, "sunlight_absorbed_by_an_opaque_piece_percent": 26, "daylight_through_a_10_nm_film_percent": 22, "width_of_hyperbolic_range_eV": 0.0, "absorption_of_a_small_sphere_in_water_um2_per_um3": {"400 to 700 nm": 16, "700 to 1350 nm": 3.8}, "mean_interband_ε2_from_800_to_2500_nm": 19}, "ground_state": {"method": "r²SCAN", "program": "dft", "energy_above_hull_meV_per_atom": 86, "magnetic_order": "none"}, "notes_on_the_results": {"notes": ["The free electrons' plasma energy is 8.46 eV (8.6 across c and 8.1 along c). With the transitions between bands, the lowest plasmon lies at 13.25 eV, where the mean ε₁ rises through zero and ε₂, with the free electrons' part, is 1.2.", "Up to 8 eV, the mean ε₂ of the transitions between bands has a local peak of 19 at 2.1 eV. It is already over 1 at 0.3 eV, the lowest energy that is looked at, so no onset is given. A clear window, in which it stays under 1 just above the plasmon, is looked for only where the plasmon lies under 5 eV.", "At 633 nm, depending on the polarisation, it reflects 65% across c and 59% along c, a contrast of 6 points.", "The absorption of a small sphere of it in water has no strong, clear peak between 0.5 and 5 eV, but rises to 94 μm² per μm³ by 5 eV. The sphere's plasmon needs ε₁ near −3.5 and a small ε₂."]}, "run_times": {"this_property": ["r²SCAN single point with independent-particle optics (8 atoms, 500 k-points, 96 bands, k·p interpolation between the k-points): 82 s on 4 vCPUs (Intel Xeon)."]}}